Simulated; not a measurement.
{"formula": "C8H6N6NiZn", "space_group": "C2/c", "property": "large polarons", "method": {"name": "r²SCAN+rVV10, by Fröhlich's model and Feynman's solution of it, from the band masses, the Born charges and the vibrations at Γ, with the response to a field in r²SCAN", "program": "dft", "known_error": "In our tests on six simple semiconductors and halides, the electrons' coupling lay within 20% of the value that follows from measurements in five (listed by Devreese, arXiv:cond-mat/0004497) and was half of it in CuCl (whose measured phonon we took from memory), and holes, edges of d or f bands and compounds of Pb, Bi or Po weren't tested."}, "notes": ["Masses are in electron masses, at the polar phonons' energy from each band edge, and α is the Fröhlich coupling. The model leaves out short-range forces, which can trap a carrier whatever its α.", "Here k is in the reciprocal vectors of the cell that is given.", "The remaining notes are on the crystal's structure and ground state.", "The gap in r²SCAN+rVV10 is typically 20 to 30% too narrow, by our tests."], "caution": "Some of these results are doubtful; see the notes after them.", "structure": {"cell": {"a": 12.521, "b": 7.524, "c": 12.266, "beta": 100.28}, "sites": [["Zn", "4e", 0, 0.143, 0.25], ["Ni", "4c", 0.25, 0.25, 0], ["C", "8f", 0.1248, 0.2916, 0.6108], ["C", "8f", 0.1319, 0.3609, 0.5026], ["C", "8f", 0.1544, 0.111, 0.9078], ["C", "8f", 0.159, 0.2453, 0.1006], ["N", "8f", 0.0946, 0.019, 0.8508], ["N", "8f", 0.0992, 0.2417, 0.1626], ["N", "8f", 0.138, 0.419, 0.4166], ["H", "8f", 0.0533, 0.3463, 0.6384], ["H", "8f", 0.1975, 0.3284, 0.6696], ["H", "8f", 0.1191, 0.147, 0.6073]], "relaxed_in": "r²SCAN+rVV10", "starting_structure": "a measured one from the Crystallography Open Database"}, "values": {"electron_frohlich_coupling": null, "electron_polaron_binding_meV": null, "electron_polaron_mass_m_e": null, "hole_frohlich_coupling": null, "hole_polaron_binding_meV": null, "hole_polaron_mass_m_e": null, "mean_longitudinal_polar_phonon_meV": null}, "ground_state": {"method": "r²SCAN+rVV10", "program": "dft", "energy_above_hull_meV_per_atom": 272, "magnetic_order": "none"}, "notes_on_the_results": {"notes": ["A polar vibration is so soft that the coupling depends on small errors in the forces. The lowest polar one lies at 8 cm⁻¹, and its kinetic energy is 51% C, 29% N and 18% H. Adding (2.5 meV)² to the square of each vibration's energy changes the coupling by more than our limit of 8%.", "ε∞ is 2.58 and ε₀ is too large to be sure of, and 1/ε∞ − 1/ε₀, as a mean over directions, is 0.309. The longitudinal polar modes that screen most lie between 2 and 29 meV. One mean stands for them only roughly. Of all this, only ε∞ counts as a value.", "Electrons, at a point near k = (0.22, 0, 0.41): the conductivity mass is 1.7, and α uses ⟨√m⟩² = 1.7. Summed over the polar modes, α is 19.29, and with a mean phonon of 8 meV the length √(ħ/2mω) is 16.3 Å. The polaron is bound by 357 meV, and its mass is 4300. The polaron's binding and mass are unsure, since so strongly coupled a carrier may well trap itself and hop, which a large polaron's model doesn't describe. None of these numbers for the electrons counts as a value, since they rest on that soft vibration.", "Holes, at the zone-boundary point k = (1, 0, 0): their bands are flat in some direction, so they have no mass, and the model doesn't apply.", "The lowest vibration at Γ, at 8 cm⁻¹, is too near zero to tell whether the crystal would distort.", "The remaining notes are on the crystal's structure and ground state.", "Its volume ends 7% smaller than in the measured structure from which it began."]}, "run_times": {"this_property": ["r²SCAN+rVV10 finite-difference Γ-point phonons with their ground state (44 atoms, 18 k-points): 8.5 min on 16 vCPUs (Intel Xeon).", "r²SCAN DFPT permittivity and Born charges with their ground state (44 atoms, 18 k-points, further k-points of its own for the field's response): 29 s on 16 vCPUs (Intel Xeon).", "r²SCAN+rVV10 single point with band energies, 3 runs (44 atoms, 18 k-points): from 7 s (bands at 1 k-point) to 91 s (bands at 197 k-points) on 16 vCPUs (Intel Xeon), summing to 3.0 min.", "Together these used 3.2 vCPU-hours."]}}